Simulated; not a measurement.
{"formula": "Sc2O3", "space_group": "C2/m", "property": "refractive index and optical absorption", "method": {"name": "r²SCAN by independent particles, moved to HSE06's gap, without excitons, local fields, phonons or spin–orbit coupling", "program": "dft", "known_error": "In our tests on 54 crystals with direct gaps over 1.2 eV, it missed the refractive index measured below the gap by 3% on average, while Abbe numbers were about a quarter too high, and absorption near the edge was often only half the measured."}, "notes": ["Coordinates of k are in the reciprocal axes of the conventional cell.", "The remaining notes are on the crystal's structure and ground state.", "The gap in r²SCAN is typically 20 to 30% too narrow, by our tests."], "caution": "The crystal's structure or ground state is in some doubt; see the notes after the results.", "structure": {"cell": {"a": 13.245, "b": 3.192, "c": 7.995, "beta": 100.6}, "sites": [["Sc", "4i", 0.1358, 0, 0.4866], ["Sc", "4i", 0.1918, 0, 0.1366], ["Sc", "4i", 0.4689, 0, 0.184], ["O", "2a", 0, 0, 0], ["O", "4i", 0.033, 0, 0.6586], ["O", "4i", 0.2908, 0, 0.3786], ["O", "4i", 0.3263, 0, 0.0349], ["O", "4i", 0.3741, 0, 0.7206]], "relaxed_in": "r²SCAN", "starting_structure": "a calculated one from the Open Quantum Materials Database"}, "values": {"refractive_index_at_long_wavelengths": 2.05, "electronic_permittivity": 4.22, "refractive_index_at_589_nm": 2.09, "refractive_index_at_589_nm_by_polarisation": {"at 8° from a": 2.06, "along b": 2.11, "nearly perpendicular to the ab plane": 2.11}, "birefringence_at_long_wavelengths": 0.049, "birefringence_at_589_nm": 0.053, "abbe_number": 39, "onset_of_direct_absorption_at_1_per_μm_eV": 5.53, "onset_above_band_gap_eV": 0.3, "onset_of_direct_absorption_at_10_per_μm_eV": 5.99, "direct_absorption_at_589_nm_per_μm": 0, "efficiency_of_an_ideal_solar_cell_0.5_μm_thick_by_direct_absorption_percent": 0.0}, "measured": ["Measured on Sc2O3 (Ia-3): electronic permittivity 4 (square of refractive index).", "Measured on Sc2O3 (Ia-3): electronic permittivity 3.96 (square of refractive index).", "Measured on Sc2O3 (Ia-3): electronic permittivity 4 (from n squared).", "Measured on Sc2O3 (Ia-3): refractive index 1.88 (at 550 nm).", "Measured on Sc2O3 (Ia-3): refractive index 1.994 (at 589 nm).", "Measured on Sc2O3 (Ia-3): refractive index 1.9943 (single crystal, at 589.3 nm, small-prism refractometry).", "Measured on Sc2O3 (cubic, Ia-3): refractive index 1.964."], "ground_state": {"method": "r²SCAN", "program": "dft", "energy_above_hull_meV_per_atom": 66, "magnetic_order": "none"}, "notes_on_the_results": {"notes": ["Every transition is moved up by 1.20 eV, which makes the least direct gap 5.51 eV, as in HSE06. The band gap in HSE06 is 5.23 eV, and without phonons nothing is absorbed between the two.", "The transition across r²SCAN's least direct gap, at the zone-boundary point k = (1, 0, −0.5), is forbidden or nearly so: its Kane energy 2|p|²/m is under 0.01 eV. The first transition at that point whose mean Kane energy is 1 eV or more lies 0.98 eV higher.", "Some polarisation reaches 1 per μm at 5.52 eV, and at 5.64 eV all of them do, a spread of 0.12 eV.", "Up to 13 eV, the mean ε₂, smoothed, has a peak of 8.3 at 9.8 eV.", "The onsets share the error of HSE06's gap. In our tests on crystals other than halides to which it gave 4 to 6 eV, HSE06 missed 14 measured band gaps by 0.4 eV on average, nearly always too narrow, and 28 edges of absorption by as much, either way.", "The remaining notes are on the crystal's structure and ground state.", "The crystal lies 66 meV per atom above another structure of this formula, a measured one (COD 4501808) in space group Ia-3."]}, "run_times": {"this_property": ["HSE06 single point with band energies (15 atoms, 36 k-points, bands at 4 k-points): 62 s on 16 vCPUs (AMD EPYC).", "r²SCAN single point with independent-particle optics, 2 runs (15 atoms, 108 k-points): 23 s (1 k-point for the optics, 55 empty bands) and 8.3 min (70 empty bands) on 4 vCPUs (Intel Xeon).", "Together these used 51 vCPU-minutes."]}}